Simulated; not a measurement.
{"formula": "LaIn2", "space_group": "Imma", "property": "vacancy", "of": {"defect": "La vacancy", "charge": 0}, "method": {"name": "r²SCAN supercell, relaxed in a fixed cell", "program": "dft", "known_error": "In 25 pure metals the vacancy's energy was 0.3 eV from the measured one on average and up to 1.1 eV off; no alloy or metallic compound was checked, and of magnetic compounds only two oxides, whose O vacancies were 0.3 and 0.9 eV too high."}, "notes": ["It is in a ferromagnetic supercell of 48 atoms that repeats every 12.0 Å.", "In the compound the chemical potential of La is at most its element's, and wherever it is lower, the vacancy costs less by as much."], "caution": "The crystal's structure or ground state is in some doubt; see the notes after the results.", "values": {"formation_energy_with_its_atom_put_in_its_element_eV": 2.71, "the_same_with_no_atom_moved_eV": 2.77, "element_as": "double hcp La (space group P6_3/mmc)", "change_of_net_moment_muB": -1.1}, "structure": {"cell": {"a": 4.778, "b": 7.75, "c": 9.219}, "sites": [["La", "4e", 0, 0.25, 0.0597], ["In", "8h", 0, 0.0536, 0.6597]], "relaxed_in": "r²SCAN", "starting_structure": "a calculated one from the Materials Project"}, "ground_state": {"method": "r²SCAN", "program": "dft", "energy_above_hull_meV_per_atom": 0, "magnetic_order": "ferromagnetic"}, "notes_on_the_results": {"notes": ["Relaxing moves the nearest atoms: 12 In by under 0.01 Å on average; 2 La by 0.06 Å inwards.", "A learned potential (PET-OMat) gave DFT its first guess, and found no other low minimum by pushing the atoms around this vacancy.", "The remaining notes are on the crystal's structure and ground state.", "Learned potentials relaxed some other structures of this formula and put them higher, and DFT didn't calculate them, so one may still be lower.", "DFT often gives a metal weak moments that the real one lacks, so this one's may not be real."]}, "run_times": {"this_property": ["The learned potential PET-OMat, relaxations of a supercell with a vacancy (47 atoms, 1 defect position): 33 s on 16 vCPUs (AMD EPYC).", "r²SCAN relaxation in a fixed cell, 2 runs (16 k-points, spin-polarised, 4 steps): 87 s (47 atoms) and 1.8 min (48 atoms) on 16 vCPUs (AMD EPYC).", "r²SCAN single point, 3 runs (spin-polarised): from 81 s (6 atoms, 1,000 k-points) to 6.0 min (47 atoms, 5×5×5 k-mesh) on 16 vCPUs (AMD EPYC), summing to 8.7 min.", "r²SCAN single point (6 atoms, 128 k-points, spin-polarised): 36 s on 4 vCPUs (AMD EPYC).", "Together these used 3.4 vCPU-hours.", "Its runs, timed or not, include those on the perfect crystal, but not any shared ones behind its element's energy."]}}